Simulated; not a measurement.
{"formula": "Cs2Cd3Te4", "space_group": "Ibam", "property": "the gap in a hybrid whose exact exchange follows the crystal's screening at every distance", "method": {"name": "a range-separated dielectric-dependent hybrid, starting from the crystal as relaxed in r²SCAN+rVV10", "program": "dft", "run_in": "DD-RSH-CAM with spin–orbit coupling", "in_general": "DD-RSH-CAM (Chen et al., 2018, Phys. Rev. Materials 2, 073803) has full exact exchange at short range, and at long range a share 1/ε∞, by r²SCAN. Elements beyond Ni bring spin–orbit coupling, except beside some lanthanides. Zero-point motion is omitted. On 37 semiconductors without O or Cu, at measured cells, its mean error was 0.16 eV, and plain HSE06's 0.22. Many oxides' gaps are 0.5 to 1 eV too wide. The DFT code gives the permittivity, the screening and the levels. Our own scripts fit the range, and find the band edges, taking levels between the k-mesh's points from a like hybrid of shorter range."}, "structure": {"cell": {"a": 6.716, "b": 13.124, "c": 15.493}, "sites": [["Cs", "8j", 0.2309, 0.3779, 0], ["Cd", "4a", 0, 0, 0.25], ["Cd", "8g", 0, 0.2719, 0.25], ["Te", "16k", 0.2267, 0.8699, 0.3595]], "relaxed_in": "r²SCAN+rVV10", "starting_structure": "a measured one from the Crystallography Open Database"}, "values": {"band_gap_by_DD-RSH-CAM_in_eV": 2.8, "excess_of_the_least_direct_gap_over_the_band_gap_by_DD-RSH-CAM_in_eV": 0, "electronic_permittivity_by_r²SCAN": 5.6, "inverse_range_of_the_screening_in_Å⁻¹": 1.13}, "notes_on_the_results": {"notes": ["The DFT code calculated the crystal as relaxed in r²SCAN+rVV10, with no atom moved, and made its orbitals self-consistent in the dielectric-dependent hybrid DD-RSH-CAM. Here its share of exact exchange falls from 100% at short range to 17.8% at long range, and the rest is PBE's. The share is half way down when two electrons are 0.42 Å apart.", "The share at long range is the inverse of the electronic permittivity, which by perturbation theory in r²SCAN is 5.60, the mean of the principal values 5.14, 5.80 and 5.87.", "The inverse range, μ = 1.13 Å⁻¹, is fitted to the screening, as calculated at 1550 wavevectors in the random-phase approximation on r²SCAN's bands.", "Band gap in DD-RSH-CAM, with spin–orbit coupling: 2.80 eV, direct, at Γ. Without the coupling the band gap is 3.05 eV. The change that the coupling makes was found on a coarser k-mesh."]}, "run_times": {"this_calculation": ["r²SCAN DFPT permittivity and Born charges with their ground state (18 atoms, 24 k-points, 24-point k-mesh for the density and further k-points of its own for the field's response): 3.1 min on 16 vCPUs (Intel Xeon).", "RPA@r²SCAN dielectric matrix at one q-point with its ground state (18 atoms, 3 k-points, 2,848 empty bands, 100 eV screening cutoff): 5.6 min on 16 vCPUs (Intel Xeon).", "DD-RSH-CAM single point, 2 runs (18 atoms): 1.9 min (12 k-points) and 11 min (24 k-points) on 32 vCPUs.", "DD-RSH-CAM's screened stand-in single point with band energies, 2 runs (18 atoms): 2.5 min (12 k-points, bands at 4 k-points) and 8.1 min (24 k-points, bands at 2 k-points) on 32 vCPUs.", "r²SCAN+SOC single point with band energies (18 atoms, 12 k-points, with a search for the band edges over many further k-points): 47 s on 16 vCPUs (Intel Xeon).", "DD-RSH-CAM+SOC single point (18 atoms, 12 k-points): 27 min on 32 vCPUs (AMD EPYC).", "Together these used 29 vCPU-hours."]}}